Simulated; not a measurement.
{"material": "amorphous Si₂₆Ag₂₃Se₅₁", "family": "infrared chalcogenide glasses", "design": {"base": "Se", "second": "Si", "second_percent": 26, "third": "Ag", "third_percent": 23, "fourth": null, "fourth_percent": 0}, "nominal_atomic_percent": {"Ag": 23.0, "Se": 51.0, "Si": 26.0}, "method": "One cell of this glass, which learned potentials quenched from the melt and DFT then relaxed. One cell's values scatter about the glass's. The melts were cooled under a load, which was chosen to bring six trial glasses near their measured densities. So fast a quench leaves more disorder than a real glass has, and the composition may really crystallise or unmix. VASP then calculated the cells in r²SCAN+rVV10 at one k-point, without spin. A cell counts as relaxed if no force is over 0.15 eV/Å. A learned potential proposes how the ions follow a strain or a field, and directions in which it slides are pinned. That can leave one cell's modulus a fifth too high. The moduli are Voigt's averages, an upper bound. Neighbours are counted within 0.4 Å of the sum of their covalent radii but not across four-membered rings, and their means are over the atoms. The mean bond length averages each kind of bond's median. The formation energy is from the elements' crystals and molecules, whose runs had their own cutoff and k-meshes, with no correction. The electrons' responses are plain r²SCAN's. The spectrum is of independent electrons on a finer mesh, with the empty bands raised by HSE06's shift. Tauc's line is fitted where α is 100,000 to 400,000 per cm. The index is at 1550 nm, from that spectrum alone. The index leaves out the defects' absorption, below the Tauc gap or under 0.25 eV in r²SCAN. A nearly gapless cell's index can be a fifth from the others'.", "check_against_measurements": {"summary": "Against measurements on chalcogenide films and glasses, this method's mean error, and its root-mean-square error in a change, were: density 3% low and 4% (32 cases, and 1 with no value); Young's modulus 14% low and 20% (32 cases); index 7% high and 11% (18 cases); dielectric constant κ 4% high and 24% (8 cases, and 2 with no value); Tauc gap 22% low and 29% (27 cases). Over amorphous materials of all sorts, they were 1% high and 2% for 50 bond lengths, and 1% high and 13% for 53 coordination numbers. Between like materials the Tauc gap did no better than predicting no change. There were too few cases to judge dielectric constant κ. No formation energy or thermal conductivity was compared.", "properties": {"density": {"bar": "met", "least_change_taken_as_resolved": "10%"}, "Young's modulus": {"bar": "missed, with an error in a change of 20%, against a bar of 13% and 44% for predicting no change", "least_change_taken_as_resolved": "22%"}, "refractive index": {"bar": "missed, with an error in a change of 11%, against a bar of 3.5% and 22% for predicting no change", "least_change_taken_as_resolved": "13%"}, "mean bond length": {"bar": "missed, with an error in a change of 2.7% among films, against a bar of 2% and 22% for predicting no change", "least_change_taken_as_resolved": "4%"}, "mean coordination number": {"bar": "missed, with an error in a change of 13% (15% among films), against a bar of 10% and 69% for predicting no change", "least_change_taken_as_resolved": "17%"}}, "failed": {"Tauc gap, between like materials": "an error in a change of 29%, against a bar of 9% and 24% for predicting no change"}}, "atoms_in_the_cell": {"Ag": 22, "Se": 49, "Si": 25}, "density_g_per_cm3": 4.705, "youngs_modulus_gpa": 29.163, "mean_coordination": 3.688, "mean_bond_length_angstrom": 2.515, "formation_energy_ev_per_atom": -0.23, "static_dielectric_constant": 11.807, "refractive_index": 2.601, "tauc_gap_ev": 1.687, "bulk_modulus_gpa": 23.176, "shear_modulus_gpa": 11.301, "electronic_dielectric_constant": 6.791, "hse06_gap_between_levels_at_gamma_ev": 1.232, "failures": [], "structure_from_the_learned_potential": {"cubic_cell_side_angstrom": 13.194, "positions_angstrom": {"Ag": [[11.713, 5.22, 10.666], [6.623, 8.441, 2.852], [9.084, 10.006, 6.855], [11.927, 12.376, 3.332], [0.369, 12.707, 6.784], [0.034, 0.058, 9.499], [7.735, 7.767, 8.046], [10.991, 3.383, 2.992], [5.018, 13.142, 0.322], [4.927, 0.46, 9.322], [6.298, 10.82, 1.276], [12.352, 9.282, 12.484], [11.994, 7.24, 8.429], [10.579, 2.962, 9.153], [8.825, 4.028, 1.112], [11.681, 11.752, 0.508], [11.743, 10.792, 5.743], [9.148, 4.075, 11.457], [7.053, 5.8, 10.239], [9.164, 1.513, 12.935], [2.043, 7.083, 5.306], [11.184, 11.542, 10.859]], "Se": [[3.025, 12.557, 7.472], [11.123, 1.111, 1.469], [3.391, 3.599, 1.026], [8.159, 2.003, 5.156], [10.989, 9.978, 8.708], [2.36, 1.383, 11.091], [13.163, 3.689, 12.762], [2.537, 12.831, 1.236], [6.626, 12.339, 6.448], [6.206, 9.159, 12.482], [13.106, 10.208, 2.157], [0.675, 6.63, 1.47], [1.219, 9.878, 8.368], [12.532, 4.475, 8.254], [11.362, 2.317, 5.528], [9.138, 7.801, 10.609], [5.322, 10.793, 3.723], [5.668, 2.324, 12.229], [5.0, 11.939, 11.199], [7.921, 3.151, 9.41], [0.645, 3.459, 3.049], [6.217, 5.622, 12.715], [11.597, 7.901, 5.804], [2.284, 6.335, 7.795], [0.701, 11.421, 11.449], [10.515, 5.549, 13.037], [6.699, 3.713, 2.503], [7.805, 8.305, 5.268], [8.769, 11.542, 12.021], [9.753, 0.252, 8.04], [3.913, 8.201, 10.248], [11.229, 1.152, 11.034], [5.081, 2.323, 7.528], [4.784, 9.08, 6.737], [1.717, 9.841, 4.956], [7.211, 0.098, 1.875], [2.732, 9.214, 13.058], [3.951, 7.549, 3.064], [0.954, 0.173, 4.353], [9.609, 11.705, 4.492], [3.009, 4.997, 11.046], [5.923, 5.844, 7.883], [10.244, 9.119, 0.826], [1.72, 2.848, 6.715], [9.197, 5.187, 6.746], [10.13, 6.016, 3.24], [7.222, 10.545, 9.055], [0.117, 7.464, 10.811], [4.423, 1.303, 4.245]], "Si": [[3.377, 1.364, 6.248], [11.591, 12.049, 8.006], [9.236, 7.463, 12.973], [3.398, 9.799, 3.307], [2.04, 10.57, 1.584], [12.064, 5.939, 4.559], [9.504, 6.903, 5.286], [4.342, 7.34, 8.18], [8.731, 13.134, 5.997], [1.801, 7.943, 9.412], [6.954, 2.125, 0.978], [6.141, 1.234, 5.748], [0.963, 5.735, 3.596], [12.511, 1.49, 12.876], [2.865, 10.271, 6.857], [2.829, 7.264, 1.068], [7.554, 1.616, 11.086], [1.178, 0.073, 12.606], [7.097, 7.476, 0.661], [0.398, 2.231, 4.947], [7.105, 12.473, 10.559], [3.945, 5.523, 13.071], [7.911, 9.677, 11.028], [11.361, 4.492, 6.322], [2.162, 3.33, 12.297]]}}, "structure_relaxed_by_dft": {"cubic_cell_side_angstrom": 13.483, "positions_angstrom": {"Ag": [[11.724, 5.94, 10.377], [6.783, 8.739, 2.954], [9.232, 10.188, 7.582], [12.257, 12.68, 3.532], [0.008, 12.619, 6.536], [13.401, 12.876, 9.313], [7.537, 7.911, 7.528], [10.431, 1.72, 3.353], [4.931, 13.326, 0.395], [4.787, 0.197, 9.63], [6.262, 10.987, 1.284], [12.347, 9.565, 11.879], [12.161, 7.74, 8.237], [10.913, 3.32, 9.25], [9.764, 4.377, 0.867], [12.5, 11.769, 0.104], [11.197, 10.987, 5.567], [9.472, 4.491, 11.47], [6.943, 5.885, 10.955], [9.779, 1.235, 12.759], [1.918, 7.284, 5.554], [11.11, 12.226, 11.023]], "Se": [[2.867, 12.7, 7.826], [11.608, 0.679, 1.057], [3.647, 3.783, 1.26], [8.038, 2.232, 5.855], [11.222, 10.003, 9.325], [2.781, 1.57, 11.595], [0.16, 3.69, 13.272], [2.473, 13.056, 1.282], [6.786, 12.546, 6.616], [6.304, 9.244, 12.875], [13.315, 10.514, 2.319], [0.826, 6.722, 1.584], [1.093, 9.898, 8.53], [12.634, 5.015, 8.104], [11.567, 2.59, 5.641], [9.012, 7.898, 10.847], [5.343, 11.056, 3.849], [6.189, 2.317, 12.685], [5.091, 12.142, 11.576], [8.265, 3.116, 9.715], [0.998, 3.642, 3.437], [6.527, 5.688, 0.044], [11.9, 8.296, 5.61], [2.415, 6.459, 8.051], [0.909, 11.775, 11.555], [11.015, 5.937, 12.932], [8.381, 3.036, 2.333], [8.238, 9.073, 5.328], [8.844, 11.679, 12.301], [10.055, 0.068, 8.144], [3.884, 8.478, 10.541], [11.841, 1.366, 10.979], [4.948, 2.171, 8.011], [4.786, 9.238, 6.998], [1.734, 10.111, 5.14], [6.991, 13.398, 1.993], [2.714, 9.432, 0.01], [4.024, 7.814, 3.235], [0.914, 0.357, 4.483], [9.643, 12.68, 4.235], [3.254, 5.165, 11.586], [6.093, 6.079, 8.498], [10.73, 9.422, 0.457], [1.524, 2.699, 7.192], [9.314, 5.628, 6.541], [10.259, 6.593, 3.099], [7.211, 10.799, 9.34], [0.304, 7.466, 11.196], [4.371, 1.27, 4.711]], "Si": [[3.228, 1.274, 6.672], [11.625, 11.809, 7.855], [9.543, 7.739, 13.134], [3.418, 10.066, 3.467], [1.972, 10.782, 1.736], [12.183, 6.276, 4.379], [9.772, 7.443, 5.169], [4.407, 7.546, 8.537], [8.837, 0.069, 6.183], [1.807, 8.045, 9.665], [7.782, 1.563, 0.717], [6.094, 1.182, 6.24], [0.92, 5.97, 3.787], [13.031, 1.512, 12.951], [2.818, 10.433, 7.103], [2.953, 7.479, 1.224], [7.861, 1.513, 11.322], [1.404, 0.114, 12.756], [7.46, 7.745, 0.835], [0.368, 2.41, 5.203], [7.189, 12.671, 10.907], [4.19, 5.719, 0.13], [7.894, 9.834, 11.297], [11.458, 4.866, 6.152], [2.396, 3.461, 12.834]]}}, "run_times": ["melt and quench on the learned potential PET-MAD-S 1.6 (with VASP's single points, to correct its pressure), 6 runs (96 to 104 atoms): 6,515 to 7,176 s each on 4 vCPUs (AMD EPYC).", "r²SCAN+rVV10 relaxation in VASP, 6 runs (96 to 104 atoms): 621 to 1,880 s each on 16 vCPUs (AMD EPYC, Intel Xeon).", "r²SCAN response to a field in VASP, 4 runs (96 to 104 atoms): 2,397 to 3,688 s each on 16 vCPUs (AMD EPYC).", "r²SCAN+rVV10 force constants in VASP, 4 runs (96 to 104 atoms): 542 to 699 s each on 16 vCPUs (AMD EPYC).", "r²SCAN+rVV10 elastic constants in VASP, 6 runs (96 to 104 atoms): 767 to 1,086 s each on 16 vCPUs (AMD EPYC, Intel Xeon).", "HSE06 levels in VASP, 4 runs (96 to 104 atoms): 183 to 282 s each on 16 vCPUs (AMD EPYC, Intel Xeon).", "r²SCAN optical spectrum in VASP, 4 runs (96 to 104 atoms): 497 to 859 s each on 16 vCPUs (AMD EPYC)."]}